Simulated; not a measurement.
{"material": "Au₇In₃ with Co on 13 of 42 Au sites and Ga on 4 of 18 In sites", "family": "alloyed compounds of solder joints and wire bonds", "design": {"compound": "Au7In3", "pad_additive": "Co", "pad_percent": 30, "solder_additive": "Ga", "solder_percent": 20}, "method": "r²SCAN with PAW at 550 eV and 0.25 eV of Methfessel–Paxton smearing, on a k-mesh that stands for a block about 54 Å wide (80 Å for cells of up to eight atoms). The cell and atoms are relaxed within their starting symmetry, from a measured structure or a listed one that a learned potential may have relaxed. Additives sit where the learned potential PET-MAD, by relaxing candidates, finds them lowest. The elements and rivals were relaxed beforehand in the same way. Where a crystal has no moments and its bands overlap by under 0.4 eV, its gap is given too, in r²SCAN and HSE06, without spin–orbit coupling.", "check_against_measurements": {"summary": "For plain compounds the change of volume passed its check against diffraction, where differences between two missed by 1.6 percentage points (root mean square, 106 crystals), or 2.1 for those of Fe and Co (19). So did an additive's effect on it in alloys without Fe or Co, missing by 0.8 in 10 series. The heat was compared with calorimetry on 52 crystals, and on 11 additions, whose effects it missed by 3.7 kJ for each mole of atoms, against a bar of 2.5, and the energy above rivals is unchecked.", "properties": {"change of volume": {"bar": "missed, with an error in an additive's effect of 1.01 percentage points in alloys with Fe or Co, the only ones that missed, against a bar of 1 and 1.7 for predicting no change", "least_change_taken_as_resolved": "2.2 percentage points"}, "heat of reaction": {"bar": "missed, with an error in a change of 11 kJ for each mole of atoms, against a bar of 8 and 27 for predicting no change", "least_change_taken_as_resolved": "11.1 kJ/mol of atoms"}}}, "no_result": "The electrons did not reach self-consistency.", "run_times": ["search of arrangements with the learned potential PET-MAD (60 atoms): 2,683 s on 16 vCPUs (AMD EPYC).", "a step, with no result: 6,860 s on 60 vCPUs (AMD EPYC)."]}